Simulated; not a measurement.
{"formula": "V2FeRu3", "space_group": "P4/mmm", "property": "plasma frequency and Fermi velocity", "method": {"name": "r²SCAN", "program": "The DFT code and BoltzTraP2 26.3.1", "known_error": "In our tests on 28 metals, its plasma frequencies missed the measured ones by 13% in the median and were mostly too high, most of all in the magnets Fe and FeSn, at 1.7 and 2.6 times the measured."}, "notes": ["BoltzTraP2 interpolated the bands from 234 irreducible k-points. The sums over the Fermi surface are at 300 K, without spin–orbit coupling. The plasma frequency is Drude's, unscreened. All electrons are taken to have one mean free path λ, which isn't calculated. Correlations that make electrons heavier are left out.", "These are the figures of the magnetic order that is given, and can change much with that order.", "The remaining notes are on the crystal's structure and ground state.", "r²SCAN puts the magnetic metals Cr, Fe and Co too low in energy beside many of their compounds, so one that has been made can seem unstable, most of all where that element is among its competing phases.", "r²SCAN can give a metal moments that are too large, or that the real one lacks, and can choose the wrong order."], "structure": {"cell": {"a": 2.999, "c": 8.896}, "sites": [["V", "2g", 0, 0, 0.3263], ["Fe", "1a", 0, 0, 0], ["Ru", "1d", 0.5, 0.5, 0.5], ["Ru", "2h", 0.5, 0.5, 0.171]], "relaxed_in": "r²SCAN", "starting_structure": "a calculated one from the Alexandria database"}, "values": {"plasma_frequency_eV": 3.77, "rms_fermi_velocity_1e5_m_per_s": 3.07, "resistivity_times_mean_free_path_1e-16_ohm_m2": 11.9, "lowest_plasma_frequency_eV": 2.95, "highest_plasma_frequency_eV": 4.12, "resistivity_times_mean_free_path_along_best_axis_1e-16_ohm_m2": 10.1, "resistivity_times_mean_free_path_along_worst_axis_1e-16_ohm_m2": 18.2, "spin_polarisation_of_current_percent": -21}, "ground_state": {"method": "r²SCAN", "program": "dft", "energy_above_hull_meV_per_atom": 3, "magnetic_order": "ferrimagnetic"}, "notes_on_the_results": {"notes": ["The plasma frequency is 4.12 eV in the ab plane and 2.95 along c, with a root mean square of 3.77.", "The resistivity times λ is 10.1 × 10⁻¹⁶ Ω m² in the ab plane and 18.2 along c, with a harmonic mean of 11.9.", "The mean plasma frequency is 2.38 eV for the majority spin and 2.93 eV for the minority spin, which add in squares. In these sums the two spins have 0.15 and 0.62 states per eV and atom, with root-mean-square velocities of 4.45 and 2.65 × 10⁵ m/s. With one relaxation time, the current's spin polarisation is 21%, in favour of the minority spin."]}, "run_times": {"this_property": ["r²SCAN single point with band energies (6 atoms, 1,152 k-points, bands at 105 k-points, spin-polarised): 26 s on 4 vCPUs (AMD EPYC).", "r²SCAN single point with band energies, 2 runs (6 atoms, 1,152 k-points, spin-polarised): 13 s (bands at 234 k-points) and 16 s (bands at 320 k-points) on 16 vCPUs (AMD EPYC).", "BoltzTraP2, band interpolation and Boltzmann transport, 2 runs (6 atoms, 16 bands): 13 s (105 irreducible k-points) and 13 s (234 irreducible k-points) on 4 vCPUs (AMD EPYC).", "Together these used 11 vCPU-minutes."]}}